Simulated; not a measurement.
{"formula": "Ni3Ru2Ir4", "space_group": "C2/m", "property": "plasma frequency and Fermi velocity", "method": {"name": "r²SCAN", "program": "The DFT code and BoltzTraP2 26.3.1", "known_error": "In our tests on 28 metals, its plasma frequencies missed the measured ones by 13% in the median and were mostly too high, most of all in the magnets Fe and FeSn, at 1.7 and 2.6 times the measured."}, "notes": ["BoltzTraP2 interpolated the bands from 10863 irreducible k-points. The sums over the Fermi surface are at 300 K, without spin–orbit coupling. The plasma frequency is Drude's, unscreened. All electrons are taken to have one mean free path λ, which isn't calculated. Correlations that make electrons heavier are left out."], "values": {"plasma_frequency_eV": 4.69, "rms_fermi_velocity_1e5_m_per_s": 3.22, "resistivity_times_mean_free_path_1e-16_ohm_m2": 7.95, "lowest_plasma_frequency_eV": 3.54, "highest_plasma_frequency_eV": 5.26, "resistivity_times_mean_free_path_along_best_axis_1e-16_ohm_m2": 6.77, "resistivity_times_mean_free_path_along_worst_axis_1e-16_ohm_m2": 12.1}, "structure": {"cell": {"a": 8.433, "b": 3.704, "c": 7.882, "beta": 109.43}, "sites": [["Ni", "2a", 0, 0, 0], ["Ni", "4i", 0.3324, 0, 0.4431], ["Ru", "4i", 0.3324, 0, 0.775], ["Ir", "4i", 0.0064, 0, 0.3407], ["Ir", "4i", 0.3359, 0, 0.1112]], "relaxed_in": "r²SCAN", "starting_structure": "a calculated one from the Alexandria database"}, "ground_state": {"method": "r²SCAN", "program": "dft", "energy_above_hull_meV_per_atom": 57, "magnetic_order": "none"}, "notes_on_the_results": {"notes": ["The plasma frequency is 5.26 eV at 16° from [101], 5.08 along b and 3.54 at 12° from [10−1], with a root mean square of 4.69. On their own k-mesh, these sums have 1.05 states per eV and atom at the Fermi level.", "The resistivity times λ is 6.77 × 10⁻¹⁶ Ω m² at 17° from [101], 6.82 along b and 12.1 at 13° from [10−1], with a harmonic mean of 7.95."]}, "run_times": {"this_property": ["r²SCAN single point with band energies, 22 runs (9 atoms, 480 k-points): from 12 s (bands at 660 k-points) to 24 s (bands at 972 k-points) on 16 vCPUs, summing to 6.7 min.", "BoltzTraP2, band interpolation and Boltzmann transport, 3 runs (9 atoms, 9 bands): from 4 s (184 irreducible k-points) to 10 s (1,320 irreducible k-points) on 4 vCPUs (AMD EPYC), summing to 19 s.", "BoltzTraP2, band interpolation and Boltzmann transport, 2 runs (9 atoms, 9 bands): 33 s (3,886 irreducible k-points) and 5.6 min (10,863 irreducible k-points) on 32 vCPUs (AMD EPYC).", "Together these used 5.1 vCPU-hours."]}}